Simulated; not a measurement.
{"formula": "Rb2HgPuO6", "space_group": "C2/m", "property": "magnetic ordering temperature, exchange couplings and magnons", "method": {"name": "r²SCAN linear response, with a classical Monte Carlo", "program": "The DFT code and UppASD 6.0.2", "known_error": "Our tests had too few crystals with such spins to give its error, but a weak ferromagnet's temperature can be over ten times too high."}, "notes": ["These values belong to the calculated collinear order, which may well not be the real one, and another order would have others.", "The spins are turned slightly, with all the electrons free to relax, and the energy is mapped on E = −Σ J e·e over pairs of unit vectors, so a positive J favours parallel spins.", "The response is on a k-mesh of 512 points, with 112 empty bands and a smearing of 0.1 eV.", "The Curie–Weiss temperature is much rougher than an ordering temperature, and can have the wrong sign where couplings compete.", "An element's sites are numbered as they come in the structure.", "The remaining notes are on the crystal's structure and ground state.", "A partly filled 5f shell has several states in r²SCAN, and a calculation can end in one that is up to 0.1 eV per atom above the lowest, with another gap and another ranking of the magnetic orders.", "r²SCAN can give a metal moments that are too large, or that the real one lacks, and can choose the wrong order."], "caution": "Some of these results are doubtful; see the notes after them.", "values": {"curie_temperature_K": null}, "structure": {"cell": {"a": 8.299, "b": 9.127, "c": 6.147, "beta": 132.07}, "sites": [["Rb", "4g", 0, 0.2457, 0], ["Hg", "2c", 0, 0, 0.5], ["Pu", "2d", 0, 0.5, 0.5], ["O", "4h", 0, 0.2943, 0.5], ["O", "4i", 0.2193, 0, 0.4624], ["O", "4i", 0.3124, 0, 0.0902]], "relaxed_in": "r²SCAN", "starting_structure": "a calculated one from the Alexandria database"}, "ground_state": {"method": "r²SCAN", "program": "dft", "energy_above_hull_meV_per_atom": 60, "magnetic_order": "ferromagnetic"}, "notes_on_the_results": {"notes": ["Because of the f moments of Pu, none of the figures below is given as a value.", "An oxide or a halide without a gap is often a false metal, whose couplings can be far from the real crystal's.", "In this calculation it is a metal. Its spins are Pu 2.00 μB, with what they induce around them. The moment on O2 (0.18 μB) counts as induced, and not as a spin. Spin–orbit coupling is left out, and the functional describes the f moments of Pu badly, so what follows may be far from the truth.", "The chief couplings in meV, each with the first atom's number of such neighbours: Pu–Pu +1.26 (2 at 6.15 Å), +1.35 (4 at 6.17 Å), +0.81 (2 at 6.19 Å), +0.43 (4 at 6.45 Å), +4.96 (2 at 8.30 Å), +1.71 (4 at 9.13 Å).", "All of one atom's couplings add up to: Pu +26.1 meV. The model fades them out between 7 and 14 Å, and each sum is of the faded ones, though the chief couplings are given whole.", "In the model this order is stable against every small turn, so no spiral, canting or other order lies lower.", "In a classical Monte Carlo (UppASD) it orders at 84 K, against 101 K in mean field. The Curie–Weiss temperature is +101 K.", "Magnons, by UppASD's linear spin-wave theory without anisotropy: their band is 41 meV wide, and the stiffness D of ħω = Dq² is 242 meV Å², the geometric mean of three principal values that run from 180 to 400. That is an exchange stiffness A of 1.1 pJ/m. The higher magnons would be broadened by the electrons' spin flips.", "The remaining notes are on the crystal's structure and ground state.", "The ground state's moments on plutonium are the spins alone, without the orbital moments that spin–orbit coupling brings. The real moments on plutonium, and their order, may be quite different, or they may vanish.", "r²SCAN puts the filled 5f levels of plutonium too high and the empty ones too low, which can close a gap, and then makes its magnetic order unreliable. Such salts are usually insulators, so the real crystal may well have a gap.", "Spin–orbit coupling takes the ground state's density of states at the Fermi level from 0.60 to 0.41 per eV per atom. So large a change may come from a sharp peak, and is then unreliable."]}, "run_times": {"this_property": ["r²SCAN single point (10 atoms, 90 k-points, spin-polarised, light settings): 20 s on 4 vCPUs (Intel Xeon).", "r²SCAN single point with exchange couplings (10 atoms, 8×8×8 k-mesh, spin-polarised): 14 min on 16 vCPUs (Intel Xeon).", "UppASD, classical Heisenberg Monte Carlo temperature scan with the model's ground state and spin waves (1 spin and 31 couplings per cell, supercells of some thousands of spins): 21 s on 16 vCPUs (AMD EPYC).", "Together these used 3.9 vCPU-hours."]}}